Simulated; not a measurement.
{"formula": "HfZn3", "space_group": "R-3m", "property": "relaxed structure and formation energy", "method": {"name": "r²SCAN", "program": "dft", "known_error": "On alloys and other crystals with few anions or none in our tests, it missed measured formation enthalpies by 0.05 eV per atom and volumes by 1.5% on average. Its competing phases and elements may have used any of our builds. Put on one zero, their energies agreed within 0.13 meV per atom in nine of ten, but about one magnetic run in fifty ended in another state."}, "notes": ["A learned potential took the relaxation's first steps, and DFT finished it. No distortion of lower symmetry was looked for, except any that an order of spins or orbitals brings, so the crystal may be unstable against one.", "The values with spin–orbit coupling rest on a further run, with no atom moved. All the others leave it out.", "The hull is built from a list of measured and predicted phases of these elements, in the same method. Most of those were relaxed by a learned potential and then loosely by DFT, which in a few left the potential's cell as it was.", "In our tests the cohesive energies of 22 transition metals missed by 0.4 eV per atom on average, and a compound carries its elements' errors in proportion.", "The states at the Fermi level are averaged over about 0.1 eV.", "A label such as Hf1 counts that element's sites, in the structure's order.", "The formation energy is relative to hcp Hf and hcp Zn."], "structure": {"cell": {"a": 5.708, "c": 20.098}, "sites": [["Hf", "3a", 0, 0, 0], ["Hf", "6c", 0, 0, 0.218], ["Zn", "9e", 0.5, 0, 0], ["Zn", "18h", 0.1583, 0.8417, 0.5562]], "relaxed_in": "r²SCAN", "before_relaxation": {"source": "a calculated one from the Alexandria database", "space_group": "R-3m", "cell": {"a": 5.769, "c": 20.317}, "sites": [["Hf", "3a", 0, 0, 0], ["Hf", "6c", 0, 0, 0.2181], ["Zn", "9e", 0.5, 0, 0], ["Zn", "18h", 0.1593, 0.8407, 0.5563]]}}, "values": {"formation_energy_eV_per_atom": -0.225, "energy_above_hull_meV_per_atom": 17, "cohesive_energy_eV_per_atom": 2.92, "band_gap_eV": 0.0, "states_at_fermi_level_per_eV_per_atom": 0.38, "unenhanced_sommerfeld_coefficient_mJ_per_K2_per_mol_of_atoms": 0.9, "density_g_per_cm3": 9.87, "volume_Å3_per_atom": 15.76, "magnetic_order": "none", "formation_energy_with_spin_orbit_eV_per_atom": -0.223, "band_gap_with_spin_orbit_eV": 0.0, "states_at_fermi_level_with_spin_orbit_per_eV_per_atom": 0.38, "dimensions_of_bonding": 3, "is_polar": false, "nearest_neighbours_Å": {"Zn–Zn": 2.71, "Hf–Zn": 2.77}, "neighbours": {"Hf1": "12 Zn (6 at 2.81 and 6 at 2.85 Å) [cuboctahedron]", "Hf2": "12 Zn (3 at 2.77, 3 at 2.84 and 6 at 2.86 Å) [anticuboctahedron]", "Zn1": "8 Zn (4 at 2.74 and 4 at 2.85 Å) and 4 Hf (2 at 2.84 and 2 at 2.85 Å) [cuboctahedron]", "Zn2": "8 Zn at 2.71 to 3.00 Å and 4 Hf (1 at 2.77, 1 at 2.81 and 2 at 2.86 Å) [anticuboctahedron]"}, "shortest_distances_of_other_pairs_Å": {"Hf–Hf": 3.89}, "lowest_mixture_of_other_formulas": [{"formula": "Hf6Zn23", "space_group": "Fm-3m", "share_of_atoms": 0.659, "formation_energy_eV_per_atom": -0.219, "structure_is_from": "Alexandria"}, {"formula": "HfZn2", "space_group": "Fd-3m", "share_of_atoms": 0.341, "formation_energy_eV_per_atom": -0.288, "structure_is_from": "the Materials Project"}], "energy_above_that_mixture_meV_per_atom": 17}, "notes_on_the_results": {"notes": ["Another structure of this formula, one from the Materials Project in space group P6_3/mmc, lies 9 meV per atom below the crystal. That structure has a formation energy of −0.234 eV per atom and 15.6 Å³ per atom, and is listed with 8 atoms in its primitive cell. On its own mesh of k-points, that structure's gap is zero in r²SCAN.", "No lower state came from starting with parallel or opposed spins."]}, "run_times": {"relaxation_and_ground_state": ["The learned potential PET-MAD, first guess at the structure, which DFT may not use (12 atoms): 11 s on 4 vCPUs (Intel Xeon).", "r²SCAN single point, 8 runs (12 atoms): from 16 s (196 k-points, light settings) to 54 s (196 k-points, spin-polarised, light settings) on 4 vCPUs (Intel Xeon), summing to 4.1 min.", "r²SCAN single point, 4 runs: from 11 s (24 atoms, 98 k-points, spin-polarised, light settings) to 21 s (24 atoms, 100 k-points, spin-polarised, light settings) on 16 vCPUs (Intel Xeon), summing to 62 s.", "r²SCAN relaxation (12 atoms, 245 k-points, 5 steps): 12 s on 16 vCPUs (Intel Xeon).", "r²SCAN single point with band energies (12 atoms, 245 k-points, bands at 154 k-points): 20 s on 16 vCPUs (Intel Xeon).", "r²SCAN single point with density of states (12 atoms, 108 k-points, 864-point k-mesh for the density of states): 12 s on 16 vCPUs (Intel Xeon).", "r²SCAN+SOC single point with density of states (12 atoms, 108 k-points, 864-point k-mesh for the density of states): 27 s on 16 vCPUs (AMD EPYC).", "Together these used 53 vCPU-minutes."]}}